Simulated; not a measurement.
{"formula": "SnS", "space_group": "Pnma", "property": "electric field gradients and quadrupole couplings", "method": {"name": "r²SCAN+rVV10", "program": "dft", "known_error": "In our tests on 74 crystals, 83 quadrupole couplings of various elements lay typically 10% from the measured ones, and within 25% four times in five, though small ones can be far off."}, "notes": ["The gradients are for atoms at rest. Vzz is the tensor's principal value of largest size. A coupling is the size of eQVzz/h, for the isotope's tabulated quadrupole moment Q (Stone, IAEA, INDC(NDS)-0833, 2021).", "Spin–orbit coupling is left out, which can move the gradients at and beside Sn. In our tests it moved some heavy elements' by next to nothing, and Bi's in Bi₂Se₃ by over half.", "The remaining notes are on the crystal's structure and ground state.", "A crystal with this formula and space group has been made, but this one began from another, predicted structure, and needn't have the same arrangement of atoms."], "caution": "The crystal's structure or ground state is in some doubt; see the notes after the results.", "values": {"sites": {"Sn": {"Vzz_1e21_V_per_m2": -12.1, "asymmetry": 0.32}, "S": {"Vzz_1e21_V_per_m2": -3.78, "asymmetry": 0.23, "Vzz_axis": "at 65° to its shortest bond (to Sn)", "isotope": "33S", "quadrupole_coupling_size_MHz": 6.34, "highest_NQR_line_MHz": 3.19}}}, "structure": {"cell": {"a": 8.415, "b": 3.935, "c": 5.91}, "sites": [["Sn", "4c", 0.119, 0.25, 0.1781], ["S", "4c", 0.1735, 0.25, 0.618]], "relaxed_in": "r²SCAN+rVV10", "starting_structure": "a calculated one from the Alexandria database"}, "ground_state": {"method": "r²SCAN+rVV10", "program": "dft", "energy_above_hull_meV_per_atom": 11, "magnetic_order": "none"}, "notes_on_the_results": {"notes": ["By Löwdin's projections, S's p orbital along the axis of Vzz holds 1.62 electrons, and the two across it 1.50 each on average. These counts move charge from anions to cations, so they compare only between sites with like neighbours, and to about 0.03 electron. In our tests an imbalance of under 0.2 electron followed the gradient poorly.", "The remaining notes are on the crystal's structure and ground state.", "The crystal lies 11 meV per atom above another structure of this formula, a measured one (COD 8104281) in space group Pnma too but with its atoms arranged differently.", "In r²SCAN+rVV10, a gap as narrow as this crystal's is often half the real one, or less."]}, "run_times": {"this_property": ["r²SCAN+rVV10 single point with electric field gradients (8 atoms, 210 k-points): 11 s on 4 vCPUs (AMD EPYC).", "r²SCAN+rVV10 single point (8 atoms, 210 k-points): 16 s on 4 vCPUs (AMD EPYC).", "Together these used 1.8 vCPU-minutes."]}}